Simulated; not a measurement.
{"material": "amorphous Si₈₆Sr₁₄ oxynitride with 71% N", "family": "silicate glasses and oxynitrides", "design": {"base": "Si", "second": "Sr", "second_percent": 14, "third": null, "third_percent": 0, "fourth": null, "fourth_percent": 0, "nitrogen": 71}, "nominal_atomic_percent": {"N": 41.08, "O": 16.78, "Si": 36.25, "Sr": 5.9}, "method": "One cell of this glass, which learned potentials quenched from the melt and DFT then relaxed. One cell's values scatter about the glass's. Springs kept the hot anions from pairing. So fast a quench leaves more disorder than a real glass has, and the composition may really crystallise or unmix. VASP then calculated the cells in r²SCAN+rVV10 at one k-point, without spin. A cell counts as relaxed if no force is over 0.15 eV/Å. A learned potential proposes how the ions follow a strain or a field, and directions in which it slides are pinned. That can leave one cell's modulus a fifth too high. The moduli are Voigt's averages, an upper bound. Neighbours are counted within 1.32 times the cation's usual distance to its three nearest anions, and their means are over the cations. The mean bond length averages each kind of bond's median. The formation energy is from the elements' crystals and molecules, whose runs had their own cutoff and k-meshes, with no correction. The electrons' responses are plain r²SCAN's. The spectrum is of independent electrons on a finer mesh, with the empty bands raised by HSE06's shift. Tauc's line is fitted where α is 30,000 to 200,000 per cm, and no gap is given where it ends well below the cells' lowest transitions. The index is at 633 nm, from ε∞ in a finite field, with that spectrum's dispersion.", "check_against_measurements": {"summary": "Against measurements on dense films and bulk glasses of oxides and oxynitrides, this method's mean error, and its root-mean-square error in a change, were: density 1% low and 5% (45 cases); Young's modulus 18% low and 21% (29 cases); index 1% high and 3% (34 cases); dielectric constant κ 3% low and 37% (76 cases); Tauc gap 13% low and 23% (31 cases, and 1 with no value). Over amorphous materials of all sorts, they were 1% high and 2% for 50 bond lengths, and 1% high and 13% for 53 coordination numbers. No formation energy or thermal conductivity was compared.", "properties": {"density": {"bar": "met", "least_change_taken_as_resolved": "12%"}, "Young's modulus": {"bar": "missed, with an error in a change of 21% (23% among films), against a bar of 11% and 64% for predicting no change", "least_change_taken_as_resolved": "26%"}, "refractive index": {"bar": "missed, with an error in a change of 4.1% among films, against a bar of 3.5% and 19% for predicting no change", "least_change_taken_as_resolved": "7%"}, "dielectric constant κ": {"bar": "missed, with an error in a change of 37% (45% among films), against a bar of 15% and 90% for predicting no change", "least_change_taken_as_resolved": "45%"}, "Tauc gap": {"bar": "missed, with an error in a change of 23%, against a bar of 9% and 39% for predicting no change", "least_change_taken_as_resolved": "26%"}, "mean bond length": {"bar": "missed, with an error in a change of 2.7% among films, against a bar of 2% and 22% for predicting no change", "least_change_taken_as_resolved": "4%"}, "mean coordination number": {"bar": "missed, with an error in a change of 13% (15% among films), against a bar of 10% and 69% for predicting no change", "least_change_taken_as_resolved": "17%"}}}, "atoms_in_the_cell": {"N": 42, "O": 17, "Si": 37, "Sr": 6}, "density_g_per_cm3": 3.126, "youngs_modulus_gpa": 155.594, "mean_coordination": 4.419, "mean_bond_length_angstrom": 1.951, "formation_energy_ev_per_atom": -1.622, "static_dielectric_constant": 9.248, "refractive_index": 1.878, "tauc_gap_ev": 4.803, "bulk_modulus_gpa": 99.835, "shear_modulus_gpa": 62.727, "electronic_dielectric_constant": 3.437, "hse06_gap_between_levels_at_gamma_ev": 4.402, "failures": [], "structure_from_the_learned_potential": {"cubic_cell_side_angstrom": 10.891, "positions_angstrom": {"N": [[2.785, 5.652, 7.319], [8.782, 7.001, 4.314], [5.915, 6.935, 0.795], [1.226, 6.462, 9.587], [5.306, 8.95, 9.629], [1.843, 9.096, 3.085], [1.109, 1.387, 7.981], [7.122, 6.686, 9.534], [8.678, 6.258, 1.346], [0.269, 7.125, 2.873], [3.012, 3.848, 9.164], [5.848, 2.522, 2.813], [9.205, 1.68, 8.666], [3.75, 2.711, 4.02], [7.953, 9.783, 4.892], [1.415, 1.481, 5.093], [4.729, 6.541, 5.495], [3.953, 10.784, 7.83], [5.651, 4.988, 7.865], [4.215, 10.833, 2.644], [10.778, 1.629, 10.576], [10.036, 0.22, 6.42], [10.361, 5.728, 6.288], [1.767, 7.143, 5.35], [8.552, 3.678, 2.681], [8.734, 4.604, 8.397], [1.549, 4.272, 4.762], [5.946, 3.968, 5.326], [10.867, 10.124, 9.289], [4.055, 6.489, 9.595], [9.461, 2.983, 6.306], [2.246, 2.793, 0.863], [9.223, 8.293, 6.846], [7.749, 1.635, 1.051], [9.226, 3.676, 0.055], [3.406, 8.361, 7.325], [7.431, 0.878, 6.687], [4.935, 2.105, 10.763], [0.641, 4.038, 7.995], [2.564, 7.076, 1.097], [5.066, 5.369, 3.004], [7.459, 6.161, 6.605]], "O": [[7.068, 2.899, 9.532], [4.041, 8.0, 3.232], [10.742, 1.816, 1.969], [0.48, 8.738, 0.651], [2.993, 2.896, 6.705], [8.046, 1.326, 3.911], [10.659, 9.103, 4.782], [7.847, 8.772, 0.084], [6.705, 4.318, 0.81], [4.17, 4.585, 0.642], [5.624, 0.725, 4.785], [1.801, 0.085, 0.498], [1.584, 10.067, 6.515], [3.665, 9.799, 5.04], [2.505, 8.903, 9.822], [6.384, 7.856, 3.669], [8.692, 8.604, 2.509]], "Si": [[10.716, 0.915, 9.073], [8.679, 3.204, 9.367], [1.147, 1.571, 0.811], [0.921, 8.176, 4.176], [3.283, 7.003, 6.33], [2.573, 7.131, 10.34], [5.424, 5.381, 1.314], [3.608, 3.135, 10.869], [7.205, 0.455, 5.083], [6.482, 2.606, 0.145], [4.719, 1.304, 3.488], [9.56, 2.141, 0.786], [7.537, 2.323, 2.713], [2.42, 2.8, 5.109], [8.942, 6.817, 5.999], [5.507, 7.314, 10.007], [7.63, 7.217, 0.3], [9.46, 9.605, 5.783], [3.475, 9.549, 3.434], [1.641, 5.21, 8.656], [7.325, 5.607, 8.237], [9.446, 7.131, 2.703], [5.944, 5.389, 6.142], [1.917, 2.855, 7.946], [8.95, 1.531, 6.944], [3.971, 9.33, 8.699], [4.079, 5.185, 8.458], [1.062, 5.575, 5.62], [9.961, 4.265, 7.191], [3.218, 9.926, 6.565], [1.091, 9.804, 10.492], [5.064, 6.941, 3.845], [8.417, 4.561, 1.287], [0.843, 0.64, 6.392], [1.385, 8.01, 1.796], [7.851, 8.422, 3.909], [5.194, 3.767, 3.881]], "Sr": [[5.388, 2.08, 7.407], [7.96, 9.549, 8.696], [10.332, 2.704, 4.147], [5.907, 10.248, 0.885], [2.275, 4.88, 2.325], [0.617, 8.193, 7.824]]}}, "structure_relaxed_by_dft": {"cubic_cell_side_angstrom": 10.88, "positions_angstrom": {"N": [[2.831, 5.637, 7.335], [8.762, 7.009, 4.304], [5.922, 6.927, 0.802], [1.228, 6.445, 9.58], [5.299, 8.943, 9.618], [1.836, 9.114, 3.072], [1.113, 1.382, 7.977], [7.129, 6.695, 9.527], [8.695, 6.256, 1.339], [0.274, 7.124, 2.886], [3.023, 3.818, 9.152], [5.843, 2.524, 2.808], [9.205, 1.689, 8.672], [3.741, 2.708, 4.009], [7.929, 9.774, 4.889], [1.417, 1.469, 5.087], [4.736, 6.532, 5.496], [3.953, 10.778, 7.815], [5.662, 4.972, 7.868], [4.235, 10.817, 2.635], [10.773, 1.598, 10.582], [10.019, 0.236, 6.407], [10.337, 5.724, 6.255], [1.761, 7.136, 5.346], [8.545, 3.681, 2.696], [8.751, 4.622, 8.406], [1.529, 4.266, 4.724], [5.94, 3.956, 5.319], [10.86, 10.106, 9.268], [4.067, 6.477, 9.601], [9.428, 2.986, 6.308], [2.252, 2.778, 0.865], [9.204, 8.29, 6.835], [7.75, 1.636, 1.063], [9.239, 3.658, 0.074], [3.401, 8.356, 7.311], [7.413, 0.873, 6.699], [4.941, 2.082, 10.752], [0.643, 4.035, 7.981], [2.573, 7.076, 1.1], [5.072, 5.365, 3.004], [7.455, 6.145, 6.604]], "O": [[7.078, 2.905, 9.53], [4.006, 7.982, 3.254], [10.747, 1.803, 1.983], [0.472, 8.716, 0.647], [2.978, 2.906, 6.676], [8.022, 1.324, 3.919], [10.645, 9.122, 4.775], [7.837, 8.78, 0.084], [6.709, 4.319, 0.813], [4.173, 4.564, 0.644], [5.605, 0.74, 4.795], [1.812, 0.064, 0.501], [1.572, 10.045, 6.508], [3.652, 9.814, 5.03], [2.5, 8.883, 9.806], [6.362, 7.866, 3.636], [8.694, 8.613, 2.502]], "Si": [[10.71, 0.907, 9.068], [8.692, 3.215, 9.368], [1.155, 1.549, 0.824], [0.926, 8.202, 4.177], [3.286, 6.982, 6.337], [2.578, 7.115, 10.331], [5.414, 5.38, 1.316], [3.612, 3.112, 10.848], [7.184, 0.452, 5.096], [6.484, 2.602, 0.148], [4.714, 1.309, 3.48], [9.555, 2.111, 0.797], [7.53, 2.328, 2.719], [2.407, 2.799, 5.087], [8.919, 6.815, 5.992], [5.505, 7.31, 10.008], [7.632, 7.218, 0.31], [9.442, 9.606, 5.781], [3.471, 9.546, 3.427], [1.649, 5.206, 8.629], [7.33, 5.604, 8.24], [9.441, 7.131, 2.702], [5.943, 5.372, 6.146], [1.917, 2.851, 7.936], [8.928, 1.535, 6.956], [3.964, 9.321, 8.687], [4.093, 5.172, 8.473], [0.999, 5.589, 5.514], [9.953, 4.268, 7.181], [3.214, 9.919, 6.557], [1.085, 9.785, 10.477], [5.053, 6.933, 3.844], [8.428, 4.557, 1.292], [0.842, 0.635, 6.39], [1.387, 8.006, 1.797], [7.829, 8.422, 3.892], [5.182, 3.764, 3.873]], "Sr": [[5.363, 2.108, 7.346], [7.911, 9.523, 8.679], [10.302, 2.649, 4.164], [5.9, 10.263, 0.853], [2.24, 4.864, 2.285], [0.608, 8.172, 7.816]]}}, "run_times": ["melt and quench on the learned potential PET-MAD-S 1.6 (with VASP's single points, to correct its pressure), 6 runs (102 atoms): 3,586 to 8,202 s each on 4 vCPUs (AMD EPYC, Intel Xeon).", "r²SCAN+rVV10 relaxation in VASP, 6 runs (102 atoms): 415 to 620 s each on 16 vCPUs (AMD EPYC).", "r²SCAN response to a field in VASP, 4 runs (102 atoms): 1,119 to 3,056 s each on 16 vCPUs (AMD EPYC).", "r²SCAN+rVV10 force constants in VASP, 4 runs (102 atoms): 362 to 670 s each on 16 vCPUs (AMD EPYC, Intel Xeon).", "r²SCAN+rVV10 elastic constants in VASP, 6 runs (102 atoms): 590 to 950 s each on 16 vCPUs (AMD EPYC, Intel Xeon).", "HSE06 levels in VASP, 4 runs (102 atoms): 102 to 177 s each on 16 vCPUs (AMD EPYC, Intel Xeon).", "r²SCAN optical spectrum in VASP, 4 runs (102 atoms): 405 to 576 s each on 16 vCPUs (AMD EPYC, Intel Xeon)."]}